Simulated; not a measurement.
{"material": "amorphous Ga₀.₉Al₀.₁O₀.₉₁N₀.₃₉ on Si", "family": "amorphous insulators on silicon, germanium and other cubic channels", "design": {"channel": "Si", "host": "Ga", "guest": "Al", "share": 0.1, "nitrogen": 0.3}, "what": "one periodic stack of amorphous Ga₀.₉Al₀.₁O₀.₉₁N₀.₃₉ and Si(001), with two interfaces", "formula": "Al6Ga57N29O67Si88", "method": "A stack is periodic, with two abrupt interfaces on Si(001), and has no native oxide, interlayer, hydrogen or fixed charge. The insulator has just enough extra anions to take the electrons of the faces' cut bonds. The insulator was melted and quenched between the faces by the learned potential PET-MAD, with every mass set to 25 u, under restraints that keep the channel whole, its back bonds free of anions, the anions apart and the film unpolarised. Then r²SCAN relaxed it for up to about eight steps at one k-point, with the channel's inner planes held, and lined up the two sides by the potentials at their atoms. The insulator's edges are medians over 6 cells of the glass alone, which PET-MAD quenched and r²SCAN relaxed. They are from PBE0 with 1/ε∞ of exact exchange, in one snapshot of PET-MAD's zero-point and 300 K vibrations. The channel's edges are HSE06's at r²SCAN's lattice, with the valence edge raised as spin–orbit coupling raises r²SCAN's. The code is our DFT code, but for the channel's lattice and spin–orbit shift and the glass's ε∞, which are VASP's.", "check_against_measurements": {"summary": "This method failed its check, against internal photoemission from one group on 12 channels and photoemission from seven groups on silicon. Between channels, a change in the insulator's conduction edge over the channel's valence edge was 0.68 eV off (root mean square), where 0.5 was allowed and predicting no change gives 0.70. A change of insulator was 0.69 eV off for electrons, against 0.64, and 0.87 for holes, against 0.92. Without silica, both were about twice as far off as predicting no change. Against internal photoemission, the conduction edges of insulators other than silica lay 0.5 eV too low on silicon, on average, and 0.5 eV too high on germanium. Barriers for holes were 0.7 eV too high on average, and Al₂O₃'s and HfO₂'s on silicon 0.9 to 2.3 eV too high. Nine of the alloy channels weren't compared, SiGe among them. The channel's gap, which the barrier for electrons subtracts, is unchecked, as are the density, the permittivity and the bonds.", "properties": {}}, "caveats": ["The potential feels no long-range field, and it sets where the ions near the interface end up, and so the interface's dipole. Melting eight pairs again in r²SCAN moved their mean barriers by up to 0.7 eV, and the standard errors leave that out.", "A stack has a gap if r²SCAN gives it over 0.3 eV at its one k-point. The others are averaged in, and the mean is unsound if they are the majority.", "By our own rule, a cell is partly crystallised if its cations' strongest Bragg peak is over half a perfect crystal's. Glassy ones have 0.15 to 0.4 of it, and some lie between.", "The hybrid's gaps of these glasses can miss those of real films by about 2 eV either way. Silica's is 9.9 eV against a measured 8.9 (Afanas'ev and Stesmans, 2000)."], "this_stack": {"electron_barrier_ev": null, "hole_barrier_ev": null, "r2scan_gap_at_one_k_point_ev": 0.062}, "mean_of_all_stacks": {"electron_barrier_ev": null, "hole_barrier_ev": null, "percent_with_a_gap": 0.0}, "partly_crystallised": false, "strongest_bragg_peak_of_the_cations": 0.219, "mean_atom_of_the_channel_faces": {"bonds_to_insulator_anions": 2.0, "bonds_to_insulator_cations": 0.125, "bonds_along_the_face": 0.0, "share_with_under_four_bonds": 0.0}, "largest_force_left_ev_angstrom": 0.046, "quench_ps": 14.7, "structure_from_learned_potential": {"lattice_angstrom": [[10.88, 0.0, 0.0], [0.0, 10.88, 0.0], [0.0, 0.0, 33.105]], "sites_fractional": [["Si", 0.0152, 0.0132, 0.4092], ["Si", 0.2287, 0.2125, 0.4133], ["Si", 0.0296, 0.5344, 0.4085], ["Si", 0.2276, 0.7585, 0.4204], ["Si", 0.546, 0.0207, 0.4166], ["Si", 0.7322, 0.2344, 0.4118], ["Si", 0.5081, 0.5075, 0.4095], ["Si", 0.7234, 0.71, 0.4107], ["Si", 0.1292, 0.3702, 0.3725], ["Si", 0.3859, 0.119, 0.3739], ["Si", 0.1266, 0.8757, 0.3688], ["Si", 0.3673, 0.6358, 0.3753], ["Si", 0.6225, 0.3713, 0.3691], ["Si", 0.8763, 0.1295, 0.3706], ["Si", 0.6346, 0.8758, 0.3719], ["Si", 0.8773, 0.6246, 0.3685], ["Si", 0.0008, 0.2542, 0.3294], ["Si", 0.2564, 0.0007, 0.33], ["Si", 0.0005, 0.7522, 0.3282], ["Si", 0.2515, 0.5028, 0.3312], ["Si", 0.4974, 0.2465, 0.3292], ["Si", 0.7544, 0.0003, 0.3293], ["Si", 0.4985, 0.7528, 0.3313], ["Si", 0.7505, 0.4969, 0.3286], ["Si", 0.125, 0.125, 0.2876], ["Si", 0.375, 0.375, 0.2876], ["Si", 0.125, 0.625, 0.2876], ["Si", 0.375, 0.875, 0.2876], ["Si", 0.625, 0.125, 0.2876], ["Si", 0.875, 0.375, 0.2876], ["Si", 0.625, 0.625, 0.2876], ["Si", 0.875, 0.875, 0.2876], ["Si", 0.0, 0.0, 0.2465], ["Si", 0.25, 0.25, 0.2465], ["Si", 0.0, 0.5, 0.2465], ["Si", 0.25, 0.75, 0.2465], ["Si", 0.5, 0.0, 0.2465], ["Si", 0.75, 0.25, 0.2465], ["Si", 0.5, 0.5, 0.2465], ["Si", 0.75, 0.75, 0.2465], ["Si", 0.125, 0.375, 0.2054], ["Si", 0.375, 0.125, 0.2054], ["Si", 0.125, 0.875, 0.2054], ["Si", 0.375, 0.625, 0.2054], ["Si", 0.625, 0.375, 0.2054], ["Si", 0.875, 0.125, 0.2054], ["Si", 0.625, 0.875, 0.2054], ["Si", 0.875, 0.625, 0.2054], ["Si", 0.0, 0.25, 0.1643], ["Si", 0.25, 0.0, 0.1643], ["Si", 0.0, 0.75, 0.1643], ["Si", 0.25, 0.5, 0.1643], ["Si", 0.5, 0.25, 0.1643], ["Si", 0.75, 0.0, 0.1643], ["Si", 0.5, 0.75, 0.1643], ["Si", 0.75, 0.5, 0.1643], ["Si", 0.125, 0.125, 0.1232], ["Si", 0.375, 0.375, 0.1232], ["Si", 0.125, 0.625, 0.1232], ["Si", 0.375, 0.875, 0.1232], ["Si", 0.625, 0.125, 0.1232], ["Si", 0.875, 0.375, 0.1232], ["Si", 0.625, 0.625, 0.1232], ["Si", 0.875, 0.875, 0.1232], ["Si", 0.999, 0.0025, 0.0801], ["Si", 0.2442, 0.2546, 0.0804], ["Si", 0.9944, 0.505, 0.0799], ["Si", 0.2516, 0.7528, 0.0812], ["Si", 0.498, 0.0024, 0.0836], ["Si", 0.7491, 0.2486, 0.083], ["Si", 0.4954, 0.5046, 0.0813], ["Si", 0.7491, 0.7515, 0.0809], ["Si", 0.1206, 0.3815, 0.0372], ["Si", 0.372, 0.1237, 0.0431], ["Si", 0.1285, 0.879, 0.0394], ["Si", 0.3818, 0.6363, 0.0376], ["Si", 0.6161, 0.3689, 0.0442], ["Si", 0.8711, 0.1297, 0.0393], ["Si", 0.6259, 0.8851, 0.0426], ["Si", 0.8635, 0.6269, 0.0361], ["Si", 0.9564, 0.2881, 0.9978], ["Si", 0.2706, 0.9919, 0.9967], ["Si", 0.0235, 0.7341, 0.9982], ["Si", 0.2338, 0.5311, 0.9981], ["Si", 0.5171, 0.2218, 0.001], ["Si", 0.7242, 0.0266, 0.9976], ["Si", 0.4885, 0.7925, 0.9964], ["Si", 0.7325, 0.4813, 0.9977], ["O", 0.3758, 0.1316, 0.5933], ["O", 0.3429, 0.4573, 0.73], ["O", 0.0452, 0.2669, 0.4908], ["Ga", 0.4948, 0.3915, 0.5016], ["N", 0.1885, 0.7891, 0.8106], ["O", 0.373, 0.6621, 0.8622], ["O", 0.402, 0.0106, 0.5327], ["Ga", 0.455, 0.3911, 0.6919], ["O", 0.3873, 0.2141, 0.7684], ["Ga", 0.1448, 0.9416, 0.8386], ["O", 0.8669, 0.4198, 0.5339], ["O", 0.3403, 0.3757, 0.5271], ["O", 0.652, 0.972, 0.6659], ["Ga", 0.906, 0.1092, 0.7035], ["Ga", 0.9758, 0.4545, 0.8666], ["Ga", 0.8043, 0.6338, 0.8713], ["O", 0.4719, 0.7506, 0.7846], ["N", 0.2019, 0.1, 0.8149], ["Ga", 0.987, 0.3852, 0.709], ["O", 0.9733, 0.7347, 0.5113], ["O", 0.4983, 0.4485, 0.8047], ["Ga", 0.8945, 0.89, 0.7743], ["Ga", 0.1739, 0.2564, 0.8417], ["Ga", 0.4407, 0.7563, 0.5743], ["Ga", 0.0683, 0.6189, 0.4848], ["Ga", 0.4053, 0.8868, 0.4915], ["O", 0.4323, 0.4392, 0.893], ["Ga", 0.6782, 0.8527, 0.9279], ["Ga", 0.9246, 0.1271, 0.8528], ["O", 0.3814, 0.5958, 0.5775], ["N", 0.1239, 0.4975, 0.5199], ["Ga", 0.4924, 0.55, 0.855], ["N", 0.6553, 0.6009, 0.8401], ["O", 0.8942, 0.8814, 0.5842], ["Ga", 0.9907, 0.638, 0.6505], ["O", 0.3099, 0.8576, 0.591], ["O", 0.0148, 0.2641, 0.5748], ["Ga", 0.6995, 0.4022, 0.5503], ["Ga", 0.0472, 0.176, 0.6214], ["Ga", 0.1434, 0.9746, 0.4735], ["O", 0.2317, 0.3888, 0.8141], ["O", 0.9992, 0.0506, 0.8962], ["Ga", 0.8691, 0.8422, 0.4788], ["Ga", 0.7065, 0.6305, 0.613], ["O", 0.4011, 0.9836, 0.7543], ["Ga", 0.1022, 0.6806, 0.8492], ["Ga", 0.0947, 0.0936, 0.769], ["O", 0.5604, 0.7698, 0.9545], ["Ga", 0.0022, 0.1497, 0.5301], ["Ga", 0.1954, 0.421, 0.6459], ["N", 0.3694, 0.4039, 0.6407], ["Ga", 0.731, 0.9148, 0.8481], ["N", 0.2361, 0.0743, 0.9552], ["Ga", 0.546, 0.8388, 0.6595], ["O", 0.7644, 0.0887, 0.8415], ["Ga", 0.6616, 0.1533, 0.7993], ["O", 0.7067, 0.4611, 0.6025], ["O", 0.7373, 0.865, 0.5136], ["N", 0.5928, 0.4917, 0.6786], ["Ga", 0.1095, 0.1557, 0.9294], ["N", 0.1387, 0.094, 0.4284], ["O", 0.6124, 0.5169, 0.5178], ["Ga", 0.7197, 0.0892, 0.6333], ["Ga", 0.641, 0.7165, 0.7931], ["N", 0.2561, 0.8404, 0.4658], ["Ga", 0.2576, 0.4375, 0.9022], ["O", 0.9586, 0.4543, 0.7593], ["Ga", 0.4812, 0.1247, 0.7307], ["O", 0.9807, 0.0005, 0.8097], ["Ga", 0.3509, 0.2274, 0.6378], ["Al", 0.0105, 0.4402, 0.5655], ["Ga", 0.6559, 0.6967, 0.5127], ["O", 0.1464, 0.045, 0.5267], ["N", 0.947, 0.6075, 0.8329], ["O", 0.8544, 0.9595, 0.7242], ["O", 0.1149, 0.9558, 0.7397], ["O", 0.4412, 0.2823, 0.9616], ["O", 0.1523, 0.4479, 0.5943], ["O", 0.3687, 0.948, 0.8422], ["O", 0.5093, 0.9307, 0.4527], ["N", 0.9107, 0.0803, 0.6459], ["O", 0.3042, 0.4904, 0.9559], ["Ga", 0.2528, 0.803, 0.6456], ["O", 0.7432, 0.3137, 0.7963], ["Ga", 0.2629, 0.5027, 0.5562], ["O", 0.2815, 0.2839, 0.4528], ["O", 0.6141, 0.6115, 0.4171], ["O", 0.9572, 0.5016, 0.4526], ["O", 0.597, 0.9319, 0.8836], ["O", 0.9833, 0.748, 0.7567], ["O", 0.0876, 0.8321, 0.8789], ["Ga", 0.6774, 0.6247, 0.7065], ["N", 0.9781, 0.9395, 0.4534], ["O", 0.8515, 0.4967, 0.8996], ["O", 0.1239, 0.6267, 0.9858], ["Ga", 0.9124, 0.7216, 0.5631], ["N", 0.9897, 0.2865, 0.8393], ["O", 0.5146, 0.1206, 0.8278], ["O", 0.7496, 0.676, 0.5606], ["N", 0.7328, 0.8638, 0.7938], ["N", 0.7323, 0.5925, 0.7603], ["O", 0.864, 0.339, 0.6751], ["O", 0.6391, 0.0335, 0.582], ["O", 0.4967, 0.7666, 0.5216], ["Ga", 0.4461, 0.5635, 0.6324], ["O", 0.7789, 0.9517, 0.9586], ["Ga", 0.9127, 0.3697, 0.4825], ["O", 0.6484, 0.2363, 0.6337], ["O", 0.4665, 0.4452, 0.451], ["Ga", 0.6808, 0.9417, 0.7272], ["Ga", 0.242, 0.5815, 0.7075], ["Ga", 0.6678, 0.4691, 0.7984], ["Al", 0.2641, 0.012, 0.57], ["Ga", 0.198, 0.3531, 0.4934], ["O", 0.1313, 0.5316, 0.8806], ["O", 0.4364, 0.2158, 0.6867], ["Ga", 0.3588, 0.7809, 0.8256], ["N", 0.5915, 0.2581, 0.5281], ["Ga", 0.7769, 0.9763, 0.5531], ["N", 0.2187, 0.2641, 0.8976], ["N", 0.8061, 0.808, 0.8887], ["O", 0.3093, 0.6395, 0.6582], ["Ga", 0.9546, 0.8783, 0.9114], ["O", 0.9909, 0.2413, 0.9535], ["Ga", 0.3616, 0.1594, 0.9226], ["O", 0.7625, 0.7182, 0.4593], ["N", 0.8375, 0.1096, 0.5244], ["N", 0.5929, 0.7853, 0.7129], ["Ga", 0.3612, 0.3771, 0.7818], ["Al", 0.5096, 0.1174, 0.5592], ["N", 0.6149, 0.1209, 0.9831], ["N", 0.6261, 0.514, 0.9642], ["O", 0.382, 0.8778, 0.6749], ["N", 0.1251, 0.6417, 0.4321], ["N", 0.0784, 0.789, 0.6478], ["Al", 0.4783, 0.0329, 0.8725], ["O", 0.2602, 0.731, 0.7323], ["O", 0.8091, 0.6455, 0.6596], ["Ga", 0.421, 0.8212, 0.7333], ["O", 0.7845, 0.2973, 0.4561], ["Al", 0.1392, 0.8072, 0.7577], ["O", 0.175, 0.2467, 0.6506], ["Ga", 0.9034, 0.6075, 0.7781], ["Ga", 0.7118, 0.3778, 0.6536], ["Ga", 0.9174, 0.3099, 0.7867], ["O", 0.9638, 0.5869, 0.5934], ["Ga", 0.0004, 0.928, 0.6278], ["O", 0.3724, 0.8837, 0.9858], ["Al", 0.3707, 0.0729, 0.8005], ["N", 0.6443, 0.1279, 0.4375], ["N", 0.9898, 0.2136, 0.7408], ["Ga", 0.7078, 0.1696, 0.4915], ["N", 0.5498, 0.7131, 0.619], ["N", 0.6467, 0.1059, 0.7444], ["Ga", 0.4865, 0.4455, 0.9468], ["N", 0.0909, 0.5099, 0.6831], ["O", 0.986, 0.8067, 0.9586], ["O", 0.1313, 0.0306, 0.6055], ["O", 0.8513, 0.3905, 0.9893]]}, "structure_after_r2scan": {"lattice_angstrom": [[10.88, 0.0, 0.0], [0.0, 10.88, 0.0], [0.0, 0.0, 33.105]], "sites_fractional": [["Si", 0.0163, 0.0115, 0.4088], ["Si", 0.2329, 0.2093, 0.4122], ["Si", 0.0323, 0.53, 0.408], ["Si", 0.2312, 0.7543, 0.4186], ["Si", 0.5494, 0.0169, 0.4158], ["Si", 0.7338, 0.235, 0.4107], ["Si", 0.5079, 0.5079, 0.4093], ["Si", 0.7257, 0.7052, 0.41], ["Si", 0.131, 0.3668, 0.3725], ["Si", 0.3888, 0.1157, 0.3739], ["Si", 0.1267, 0.8745, 0.3685], ["Si", 0.3689, 0.6348, 0.3744], ["Si", 0.6225, 0.3719, 0.3692], ["Si", 0.8775, 0.1293, 0.3705], ["Si", 0.6379, 0.8727, 0.3717], ["Si", 0.8796, 0.6208, 0.3681], ["Si", 0.0011, 0.2536, 0.329], ["Si", 0.2562, 0.0003, 0.3297], ["Si", 0.0007, 0.7515, 0.3279], ["Si", 0.2512, 0.5021, 0.3309], ["Si", 0.4978, 0.2458, 0.3291], ["Si", 0.7546, 0.0002, 0.329], ["Si", 0.5, 0.7523, 0.3308], ["Si", 0.7499, 0.4963, 0.3283], ["Si", 0.125, 0.125, 0.2876], ["Si", 0.375, 0.375, 0.2876], ["Si", 0.125, 0.625, 0.2876], ["Si", 0.375, 0.875, 0.2876], ["Si", 0.625, 0.125, 0.2876], ["Si", 0.875, 0.375, 0.2876], ["Si", 0.625, 0.625, 0.2876], ["Si", 0.875, 0.875, 0.2876], ["Si", 0.0, 0.0, 0.2465], ["Si", 0.25, 0.25, 0.2465], ["Si", 0.0, 0.5, 0.2465], ["Si", 0.25, 0.75, 0.2465], ["Si", 0.5, 0.0, 0.2465], ["Si", 0.75, 0.25, 0.2465], ["Si", 0.5, 0.5, 0.2465], ["Si", 0.75, 0.75, 0.2465], ["Si", 0.125, 0.375, 0.2054], ["Si", 0.375, 0.125, 0.2054], ["Si", 0.125, 0.875, 0.2054], ["Si", 0.375, 0.625, 0.2054], ["Si", 0.625, 0.375, 0.2054], ["Si", 0.875, 0.125, 0.2054], ["Si", 0.625, 0.875, 0.2054], ["Si", 0.875, 0.625, 0.2054], ["Si", 0.0, 0.25, 0.1643], ["Si", 0.25, 0.0, 0.1643], ["Si", 0.0, 0.75, 0.1643], ["Si", 0.25, 0.5, 0.1643], ["Si", 0.5, 0.25, 0.1643], ["Si", 0.75, 0.0, 0.1643], ["Si", 0.5, 0.75, 0.1643], ["Si", 0.75, 0.5, 0.1643], ["Si", 0.125, 0.125, 0.1232], ["Si", 0.375, 0.375, 0.1232], ["Si", 0.125, 0.625, 0.1232], ["Si", 0.375, 0.875, 0.1232], ["Si", 0.625, 0.125, 0.1232], ["Si", 0.875, 0.375, 0.1232], ["Si", 0.625, 0.625, 0.1232], ["Si", 0.875, 0.875, 0.1232], ["Si", 0.9986, 0.0018, 0.0806], ["Si", 0.2429, 0.2556, 0.0808], ["Si", 0.9922, 0.505, 0.0797], ["Si", 0.251, 0.7525, 0.0814], ["Si", 0.4977, 0.0038, 0.0837], ["Si", 0.7482, 0.2481, 0.0826], ["Si", 0.495, 0.5039, 0.0815], ["Si", 0.7493, 0.7504, 0.0808], ["Si", 0.1163, 0.3787, 0.0373], ["Si", 0.3681, 0.1229, 0.0436], ["Si", 0.1254, 0.8773, 0.0401], ["Si", 0.3787, 0.633, 0.0379], ["Si", 0.6118, 0.3661, 0.0443], ["Si", 0.8699, 0.126, 0.0395], ["Si", 0.6231, 0.8821, 0.0434], ["Si", 0.86, 0.6241, 0.0354], ["Si", 0.9534, 0.2842, 0.998], ["Si", 0.2668, 0.9893, 0.9981], ["Si", 0.0214, 0.7327, 0.9993], ["Si", 0.2286, 0.5279, 0.9992], ["Si", 0.5131, 0.2188, 0.0011], ["Si", 0.723, 0.0206, 0.9985], ["Si", 0.4836, 0.7892, 0.9985], ["Si", 0.727, 0.4764, 0.9966], ["O", 0.3838, 0.1238, 0.5919], ["O", 0.3439, 0.4521, 0.7288], ["O", 0.0511, 0.2638, 0.4902], ["Ga", 0.4994, 0.3845, 0.4999], ["N", 0.1776, 0.7878, 0.8068], ["O", 0.357, 0.6481, 0.8562], ["O", 0.4113, 0.0011, 0.5318], ["Ga", 0.4565, 0.3835, 0.6909], ["O", 0.376, 0.2028, 0.7681], ["Ga", 0.1318, 0.9328, 0.8377], ["O", 0.8722, 0.4115, 0.5334], ["O", 0.346, 0.3675, 0.5264], ["O", 0.656, 0.9629, 0.6635], ["Ga", 0.9494, 0.0604, 0.7042], ["Ga", 0.9691, 0.4451, 0.8643], ["Ga", 0.7953, 0.6244, 0.8706], ["O", 0.4643, 0.74, 0.7817], ["N", 0.1967, 0.0894, 0.8159], ["Ga", 0.9881, 0.3736, 0.7069], ["O", 0.9811, 0.7283, 0.5105], ["O", 0.491, 0.4342, 0.8038], ["Ga", 0.8797, 0.8785, 0.7765], ["Ga", 0.167, 0.25, 0.8414], ["Ga", 0.4472, 0.7463, 0.5719], ["Ga", 0.0764, 0.6133, 0.4836], ["Ga", 0.4119, 0.8785, 0.4897], ["O", 0.4226, 0.4345, 0.8929], ["Ga", 0.6716, 0.8436, 0.9299], ["Ga", 0.9162, 0.1206, 0.8531], ["O", 0.3844, 0.5879, 0.5766], ["N", 0.1295, 0.4906, 0.5191], ["Ga", 0.4811, 0.5388, 0.8532], ["N", 0.6455, 0.5891, 0.8391], ["O", 0.9009, 0.8727, 0.5819], ["Ga", 0.9929, 0.625, 0.6487], ["O", 0.3161, 0.8474, 0.5889], ["O", 0.0198, 0.2537, 0.5739], ["Ga", 0.7041, 0.3947, 0.5483], ["Ga", 0.0539, 0.1648, 0.62], ["Ga", 0.1509, 0.9702, 0.4715], ["O", 0.2181, 0.377, 0.8097], ["O", 0.9929, 0.0413, 0.8955], ["Ga", 0.8762, 0.8348, 0.4774], ["Ga", 0.7107, 0.6238, 0.6108], ["O", 0.3839, 0.9733, 0.7531], ["Ga", 0.0956, 0.6711, 0.8464], ["Ga", 0.0925, 0.0927, 0.7703], ["O", 0.5531, 0.7619, 0.9561], ["Ga", 0.0099, 0.1422, 0.5277], ["Ga", 0.1979, 0.4113, 0.6449], ["N", 0.3724, 0.3956, 0.6397], ["Ga", 0.7227, 0.9054, 0.8505], ["N", 0.2317, 0.0688, 0.9556], ["Ga", 0.5471, 0.8306, 0.6569], ["O", 0.7579, 0.0781, 0.8409], ["Ga", 0.6532, 0.14, 0.7989], ["O", 0.6997, 0.4545, 0.6007], ["O", 0.7441, 0.858, 0.5125], ["N", 0.5943, 0.4836, 0.6775], ["Ga", 0.1037, 0.1479, 0.93], ["N", 0.14, 0.0926, 0.4278], ["O", 0.6181, 0.5094, 0.5161], ["Ga", 0.7326, 0.0811, 0.6331], ["Ga", 0.6325, 0.7064, 0.7929], ["N", 0.262, 0.8344, 0.4646], ["Ga", 0.2486, 0.4304, 0.9036], ["O", 0.9475, 0.4435, 0.7566], ["Ga", 0.4678, 0.1142, 0.7302], ["O", 0.9744, 0.9935, 0.808], ["Ga", 0.3554, 0.2198, 0.6358], ["Al", 0.0156, 0.4302, 0.5642], ["Ga", 0.6631, 0.6892, 0.51], ["O", 0.1554, 0.0393, 0.5255], ["N", 0.9392, 0.5977, 0.8309], ["O", 0.8456, 0.9452, 0.7259], ["O", 0.0932, 0.9615, 0.7337], ["O", 0.437, 0.2758, 0.9611], ["O", 0.1567, 0.4398, 0.5933], ["O", 0.3672, 0.9356, 0.8409], ["O", 0.5206, 0.9294, 0.4537], ["N", 0.9244, 0.0638, 0.6462], ["O", 0.297, 0.4839, 0.9564], ["Ga", 0.2578, 0.792, 0.6429], ["O", 0.7356, 0.302, 0.7941], ["Ga", 0.2678, 0.4934, 0.5549], ["O", 0.2885, 0.277, 0.4521], ["O", 0.612, 0.6129, 0.4188], ["O", 0.9622, 0.4983, 0.4526], ["O", 0.5904, 0.9254, 0.8857], ["O", 0.9734, 0.7427, 0.7554], ["O", 0.0764, 0.8202, 0.8767], ["Ga", 0.6757, 0.6186, 0.7051], ["N", 0.9832, 0.9368, 0.4535], ["O", 0.8457, 0.487, 0.8978], ["O", 0.1216, 0.6257, 0.9861], ["Ga", 0.9174, 0.7119, 0.5613], ["N", 0.9819, 0.2768, 0.8372], ["O", 0.5072, 0.1105, 0.8276], ["O", 0.7546, 0.6679, 0.5588], ["N", 0.724, 0.8509, 0.7972], ["N", 0.7242, 0.5849, 0.7596], ["O", 0.8777, 0.3563, 0.6668], ["O", 0.6492, 0.0296, 0.5811], ["O", 0.503, 0.7563, 0.5195], ["Ga", 0.451, 0.5541, 0.6305], ["O", 0.7734, 0.9445, 0.9591], ["Ga", 0.9179, 0.3647, 0.4813], ["O", 0.659, 0.2264, 0.6358], ["O", 0.4627, 0.4489, 0.4513], ["Ga", 0.6751, 0.9392, 0.7223], ["Ga", 0.2426, 0.5768, 0.7059], ["Ga", 0.6603, 0.4582, 0.7971], ["Al", 0.2729, 0.0039, 0.5678], ["Ga", 0.2045, 0.3485, 0.4916], ["O", 0.1249, 0.5214, 0.8782], ["O", 0.4339, 0.2083, 0.686], ["Ga", 0.3482, 0.7735, 0.8217], ["N", 0.5968, 0.2511, 0.5271], ["Ga", 0.7846, 0.9709, 0.551], ["N", 0.2113, 0.2573, 0.8972], ["N", 0.7982, 0.7967, 0.8902], ["O", 0.3191, 0.6326, 0.658], ["Ga", 0.9482, 0.8683, 0.9116], ["O", 0.9876, 0.2384, 0.9533], ["Ga", 0.3549, 0.1518, 0.9225], ["O", 0.7691, 0.7105, 0.4587], ["N", 0.844, 0.1045, 0.5224], ["N", 0.5902, 0.7791, 0.7108], ["Ga", 0.353, 0.3675, 0.7799], ["Al", 0.5178, 0.1108, 0.5577], ["N", 0.6148, 0.1187, 0.9855], ["N", 0.6253, 0.5063, 0.9608], ["O", 0.3838, 0.8717, 0.6727], ["N", 0.1293, 0.6373, 0.4307], ["N", 0.0838, 0.776, 0.6454], ["Al", 0.4706, 0.0239, 0.8731], ["O", 0.2503, 0.7305, 0.729], ["O", 0.8104, 0.6395, 0.6581], ["Ga", 0.4173, 0.8148, 0.731], ["O", 0.7885, 0.2945, 0.4554], ["Al", 0.1261, 0.8069, 0.7533], ["O", 0.1803, 0.2369, 0.6495], ["Ga", 0.8963, 0.5978, 0.7762], ["Ga", 0.7169, 0.374, 0.6518], ["Ga", 0.9099, 0.298, 0.784], ["O", 0.9667, 0.5771, 0.5923], ["Ga", 0.0108, 0.9158, 0.6237], ["O", 0.3712, 0.884, 0.9877], ["Al", 0.3649, 0.0613, 0.8009], ["N", 0.646, 0.1277, 0.4359], ["N", 0.9897, 0.2034, 0.7387], ["Ga", 0.7129, 0.1637, 0.4894], ["N", 0.554, 0.7052, 0.617], ["N", 0.6305, 0.0909, 0.7449], ["Ga", 0.4815, 0.44, 0.9465], ["N", 0.0956, 0.5014, 0.6822], ["O", 0.9897, 0.8098, 0.9596], ["O", 0.1418, 0.0204, 0.6041], ["O", 0.8463, 0.3853, 0.9899]]}, "definitions": "The barrier for holes is the channel's valence edge less the insulator's, and that for electrons is the insulator's conduction edge less the channel's. By our own rule, the glass's valence edge passes over one filled level for every 20 anions, which in oxides usually puts it 0.2 to 0.7 eV under the highest, and with nitrogen can put it further. Its conduction edge passes over up to as many empty levels that are spread over fewer than ten atoms.", "notes_on_the_results": {"why_null": "Most of this design's stacks have no gap, so charge can cross their interfaces and pin the line-up. The mean barriers are left null, as are those of each stack with no gap."}, "run_times": ["r²SCAN and HSE06 on the channel's crystal in our DFT code (8 atoms): 26 s on 16 vCPUs (Intel Xeon).", "melt, quench and vibrations of the glass with PET-MAD, 6 runs (129 atoms): 1,239 to 4,733 s each on 4 vCPUs (AMD EPYC, Intel Xeon).", "r²SCAN relaxation of the glass in our DFT code, 6 runs (129 atoms): 116 to 1,002 s each on 16 vCPUs (AMD EPYC, Intel Xeon).", "levels of the glass in our DFT code, once with HSE06 and twice with dielectric-dependent PBE0, 6 runs (129 atoms): 725 to 1,958 s each on 16 vCPUs (AMD EPYC, Intel Xeon).", "melt and quench of the insulator on the channel with PET-MAD, 10 runs (247 atoms): 1,056 to 2,145 s each on 16 vCPUs (AMD EPYC).", "r²SCAN relaxation of the stack in our DFT code, 10 runs (247 atoms): 146 to 595 s each on 16 vCPUs (AMD EPYC, Intel Xeon)."]}